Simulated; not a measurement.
{"formula": "TaNb6Sb", "space_group": "Amm2", "property": "orbital make-up of the electronic states", "method": {"name": "r²SCAN, with Löwdin's projections of the states", "program": "our DFT code", "known_error": "In our tests on 61 crystals, our DFT code and VASP agreed within 0.05 eV on a centre and 1 point on a share nine times in ten, but another choice of orbitals often changes a share by 10 to 60% of itself, and typically moves a centre by 0.1 eV, or by 0.3 for an early metal's d and 0.7 for a metal's p."}, "notes": ["Our DFT code projects the states on free atoms' orbitals, made orthogonal by Löwdin's method, and our own script averages over energy, so counts and shares are approximate.", "A shell's centre is the mean energy of the middle 80% of its filled states, over all its element's atoms, and its marks are the means around their 10% and 90% points. Its count includes its share of the bonds, so a formally empty shell has one too.", "Energies are from the Fermi level, and states are counted down to −17 eV. A shell may have gaps between its marks, so its centre is a mean and needn't be a level. Weight in a distant band can pull a mark far out, and the centre too.", "Densities of states are of both spins, and are converged to about 5%, except beside narrow peaks and in dips. Those at the Fermi level are averaged over about 0.1 eV, so beside a steep edge they take in its tail.", "The rest of the states lies in shells that aren't named, such as most elements' outer s, or in no orbital, as between the atoms. Most metals' empty p shells aren't projected on, so their neighbours' counts and shares take in part of that weight.", "These states are calculated without spin–orbit coupling, which would split Sb 5p and Ta 5d."], "caution": "The crystal's structure or ground state is in some doubt; see the notes after the results.", "structure": {"cell": {"a": 4.714, "b": 6.622, "c": 9.382}, "sites": [["Ta", "2a", 0, 0, 0], ["Nb", "2a", 0, 0, 0.4847], ["Nb", "2b", 0.5, 0, 0.744], ["Nb", "4d", 0, 0.2302, 0.7424], ["Nb", "4e", 0.5, 0.2502, 0.9937], ["Sb", "2b", 0.5, 0, 0.2438]], "relaxed_in": "r²SCAN", "starting_structure": "a calculated one from the Alexandria database"}, "values": {"filled_shells": {"Ta 5d": {"electrons_per_atom": 3.9, "centre_eV": -1.71, "lower_mark_eV": -3.7, "upper_mark_eV": -0.4}, "Nb 4d": {"electrons_per_atom": 4.3, "centre_eV": -1.82, "lower_mark_eV": -4.0, "upper_mark_eV": -0.5}, "Sb 5s": {"electrons_per_atom": 1.4, "centre_eV": -10.81, "lower_mark_eV": -11.1, "upper_mark_eV": -7.7}, "Sb 5p": {"electrons_per_atom": 3.4, "centre_eV": -4.36, "lower_mark_eV": -5.7, "upper_mark_eV": -1.7}}, "states_at_the_fermi_level_per_eV_per_atom": 0.74, "mean_states_per_eV_per_atom_in_ranges_from_the_fermi_level": {"−1.5 to 0 eV": 1.25, "−0.3 to 0 eV": 0.87, "0 to 0.3 eV": 0.67, "0 to 1.5 eV": 0.64}, "shares_at_the_fermi_level_percent": {"Nb 4d": 65, "Ta 5d": 14, "Sb 5p": 3, "Sb 5s": 1, "the rest": 17}, "states_at_the_fermi_level_per_eV_per_atom_of_its_element": {"Ta 5d": 0.82, "Nb 4d": 0.65, "Sb 5s": 0.044, "Sb 5p": 0.16}}, "ground_state": {"method": "r²SCAN", "program": "our DFT code", "energy_above_hull_meV_per_atom": 76, "magnetic_order": "none"}, "notes_on_the_results": {"notes": ["Within 1.5 eV of the Fermi level the density of states, per eV and atom and averaged over about 0.1 eV, is highest (1.63) at −1.30 eV. It stays above half of that from −2.63 to −0.08 eV, which reaches beyond those 1.5 eV. Within 1.5 eV of the Fermi level it is lowest (0.51) at +0.40 eV.", "The remaining notes are on the crystal's structure and ground state.", "The crystal lies 76 meV per atom above another structure of this formula, one built by analogy with a form of TaNb₆Sn, in space group Pm-3."]}, "run_times": {"this_property": ["Our DFT code, r²SCAN single point with density of states (8 atoms, 392 k-points, 2,016-point k-mesh for the density of states): 77 s on 16 vCPUs (Intel Xeon)."]}}